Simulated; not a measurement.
{"formula": "Li2O2", "space_group": "P-62m", "property": "quasiparticle band gap", "method": {"name": "G₀W₀ from r²SCAN, without phonons or spin–orbit coupling", "program": "dft", "known_error": "In our tests on 25 oxides such as SnO₂, CaO and LaAlO₃, G₀W₀ from r²SCAN missed 12 measured band gaps by 0.4 eV on average, either way, and lay 0.3 above 13 edges of absorption."}, "notes": ["Excitons absorb light below this gap: by some tens of meV in a covalent semiconductor, by up to several tenths of an eV in an oxide, and by 1 to 4 eV where molecular ions or separate groups, such as NO₂⁻ or VO₄³⁻, hold them.", "The DFT code gives the quasiparticle levels, and our own scripts extrapolate them in plane waves and k-points and interpolate them onto a denser mesh of k-points."], "caution": "Some of these results are doubtful; see the notes after them.", "values": {"band_gap_eV": 6.16, "gap_type": "indirect", "valence_top_at": "Γ", "conduction_bottom_at": "A", "least_direct_gap_eV": 7.15, "least_direct_gap_at": "A", "numerical_error_eV": 0.07, "quasiparticle_weight_at_valence_top": 0.8, "quasiparticle_weight_at_conduction_bottom": 0.82, "gap_between_the_same_states_in_r²SCAN_eV": 2.61, "gap_between_the_same_states_with_bare_exchange_eV": 14.2}, "measured": ["Measured on Li2O2 (P63/mmc): optical gap 3.0 eV (powder, 295 K, UV/Vis diffuse reflectance)."], "structure": {"cell": {"a": 5.306, "c": 3.953}, "sites": [["Li", "3f", 0.311, 0, 0], ["Li", "3g", 0.6449, 0, 0.5], ["O", "2e", 0, 0, 0.3097], ["O", "4h", "1/3", "2/3", 0.1917]], "relaxed_in": "r²SCAN", "starting_structure": "a guess, made by putting other elements into another crystal's structure, and relaxing or resizing it with learned potentials"}, "ground_state": {"method": "r²SCAN", "program": "dft", "energy_above_hull_meV_per_atom": 14, "band_gap_eV": 2.61, "magnetic_order": "none"}, "notes_on_the_results": {"notes": ["On 96 k-points, with the screening and the empty bands cut off at 100 eV, G₀W₀'s gap is an unconverged 5.85 eV. Extrapolating the mesh, from 48 and 96 points, changes that by −0.02 eV. Extrapolating the basis, by runs with harder PAW files and cutoffs of up to 400 eV on a coarser mesh, and by a remainder that is fitted to higher cutoffs in small cells, changes it by +0.32 eV. The numerical error is about ±0.07 eV, mostly from the basis.", "G₀W₀ more than doubles r²SCAN's gap, so it depends more than usual on that start. In our tests on 14 such crystals, a start from HSE06 gave 0.1 to 1.3 eV more, with a median of 0.45.", "The remaining notes are on the crystal's structure and ground state.", "The crystal lies 14 meV per atom above another structure of this formula, one from the Materials Project in space group P6_3/mmc."]}, "run_times": {"this_property": ["G₀W₀@r²SCAN quasiparticle energies with their ground state, 5 runs (12 atoms): from 5 s (2×2×2 k-mesh, 246 bands, 100 eV screening cutoff) to 29 s (96 k-points, 246 bands, 100 eV screening cutoff) on 4 vCPUs (Intel Xeon), summing to 95 s.", "G₀W₀@r²SCAN quasiparticle energies with their ground state (12 atoms, 2×2×2 k-mesh, 1,778 bands, 400 eV screening cutoff): 30 s on 16 vCPUs (Intel Xeon).", "r²SCAN single point with band energies (12 atoms, 150 k-points, bands at 18 k-points): 4 s on 4 vCPUs (Intel Xeon).", "Together these used 15 vCPU-minutes."]}}